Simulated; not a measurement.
{"material": "amorphous In₅₃Sn₃₈Ge₉ oxide", "family": "amorphous oxide semiconductors", "design": {"base": "In", "second": "Sn", "second_percent": 38, "third": "Ge", "third_percent": 9, "fourth": null, "fourth_percent": 0}, "nominal_atomic_percent": {"Ge": 3.29, "In": 19.38, "O": 63.44, "Sn": 13.89}, "method": "The learned potential PET-MAD-S 1.6 cooled 6 melts of about 101 atoms (starting temperature 3400 to 3700 K) at 75 to 82 K/ps, with its pressure corrected to DFT's, to 45% of their starting temperature, and then to 300 K in a few ps. r²SCAN+rVV10 then relaxed each glass's atoms and volume at 0 K. Springs kept the hot anions from pairing. So fast a quench leaves more disorder than a real glass has, and the composition may really crystallise or unmix. VASP then calculated the cells in r²SCAN+rVV10 at one k-point, without spin. A cell counts as relaxed if no force is over 0.15 eV/Å. A learned potential proposes how the ions follow a strain or a field, and directions in which it slides are pinned. That can leave one cell's modulus a fifth too high. The moduli are Voigt's averages, an upper bound. Neighbours are counted within 1.32 times the cation's usual distance to its three nearest anions, and their means are over the cations. The mean bond length averages each kind of bond's median. The formation energy is from the elements' crystals and molecules, whose runs had their own cutoff and k-meshes, with no correction. The electrons' responses are plain r²SCAN's. ε∞ is from our DFT code, by perturbation theory on a 3×3×3 mesh, with the cells as VASP had relaxed them. The ions' part of κ is VASP's, with Born charges from a finite field at one k-point. The spectrum is VASP's, of independent electrons on a 3×3×3 mesh, with the empty bands raised by HSE06's shift. Tauc's line is fitted where α is 30,000 to 200,000 per cm, and no gap is given where it ends well below the cells' lowest transitions. The index is at 633 nm, from our DFT code's ε∞, with that spectrum's dispersion.", "check_against_measurements": {"summary": "Against measurements on dense films and bulk glasses of oxides and oxynitrides, this method's mean error, and its root-mean-square error in a change, were: density 1% low and 5% (45 cases); Young's modulus 18% low and 21% (29 cases); index 1% high and 3% (34 cases); dielectric constant κ 3% low and 37% (76 cases); Tauc gap 13% low and 23% (31 cases, and 1 with no value). Over amorphous materials of all sorts, they were 1% high and 2% for 50 bond lengths, and 1% high and 13% for 53 coordination numbers. No formation energy or thermal conductivity was compared. Those cases had ε∞ from VASP's finite field at one k-point, so the index and κ with our DFT code's ε∞ haven't been compared with measurements.", "properties": {"density": {"bar": "met", "least_change_taken_as_resolved": "12%"}, "Young's modulus": {"bar": "missed, with an error in a change of 21% (23% among films), against a bar of 11% and 64% for predicting no change", "least_change_taken_as_resolved": "26%"}, "refractive index": {"bar": "missed, with an error in a change of 4.1% among films, against a bar of 3.5% and 19% for predicting no change", "least_change_taken_as_resolved": "7%"}, "dielectric constant κ": {"bar": "missed, with an error in a change of 37% (45% among films), against a bar of 15% and 90% for predicting no change", "least_change_taken_as_resolved": "57%"}, "mean bond length": {"bar": "missed, with an error in a change of 2.7% among films, against a bar of 2% and 22% for predicting no change", "least_change_taken_as_resolved": "4%"}, "mean coordination number": {"bar": "missed, with an error in a change of 13% (15% among films), against a bar of 10% and 69% for predicting no change", "least_change_taken_as_resolved": "17%"}}}, "density_g_per_cm3": {"mean": 6.497, "standard_error": 0.041, "cells": 6}, "youngs_modulus_gpa": {"mean": 107.52, "standard_error": 4.555, "cells": 6}, "refractive_index": {"mean": 2.117, "standard_error": 0.007, "cells": 4}, "static_dielectric_constant": {"mean": 14.452, "standard_error": 0.511, "cells": 4}, "mean_coordination": {"mean": 5.635, "standard_error": 0.035, "cells": 6}, "mean_bond_length_angstrom": {"mean": 2.092, "standard_error": 0.002, "cells": 6}, "formation_energy_ev_per_atom": {"mean": -1.768, "standard_error": 0.006, "cells": 6}, "reuss_lower_bound_on_youngs_modulus_gpa": 98.141, "neighbours": {"Ge": {"O": {"number": 4.8, "median_distance_angstrom": 1.817}}, "In": {"O": {"number": 5.695, "median_distance_angstrom": 2.157}}, "O": {"Ge": {"number": 0.249, "median_distance_angstrom": 1.817}, "In": {"number": 1.745, "median_distance_angstrom": 2.157}, "Sn": {"number": 1.255, "median_distance_angstrom": 2.056}}, "Sn": {"O": {"number": 5.75, "median_distance_angstrom": 2.056}}}, "notes_on_the_results": {"remarks": ["HSE06's highest filled and lowest empty levels at Γ, which may be a defect's, lie 2.41, 2.30, 2.21, 2.27 eV apart in the cells. It puts the six levels on each side of the gap 1.11 eV further apart, on average, than r²SCAN does.", "No Tauc gap is given, since the fitted line ends below the cells' lowest transitions.", "The cells' own indices are 2.118, 2.097, 2.122, 2.133, and those cells' mean density is 6.467 g/cm³."]}, "run_times": ["r²SCAN response to a field in our DFT code, 4 runs (96 to 104 atoms): 34 to 38 s each on one H100."]}